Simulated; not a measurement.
{"title": "First ligand exchange, on amorphous Al₂O₃ with 7.2 OH per nm²: HfCl₄ binds at O–H and loses Cl as HCl", "sort": "first ligand exchange", "process": "Steps of this sort occur in a precursor's half-cycle of atomic layer deposition. These molecules and this surface are one of many combinations that were calculated for comparison, and need not be a working process.", "equation": "O–H* + HfCl₄ → O–HfCl₃* + HCl", "notation": "A star marks what is bound to the surface.", "surface": "amorphous Al₂O₃ with 7.2 OH per nm²", "molecules": ["HfCl₄, hafnium tetrachloride", "HCl, hydrogen chloride"], "series": [{"series": "on several surfaces: HfCl₄ binds at X–H and loses Cl as HCl", "what_changes": "the surface", "here": "amorphous Al₂O₃ with 7.2 OH per nm²"}, {"series": "on amorphous Al₂O₃ with 7.2 OH per nm²: MCl₄ binds at O–H and loses Cl as HCl", "what_changes": "the central atom M", "here": "Hf"}, {"series": "on amorphous Al₂O₃ with 7.2 OH per nm²: HfL₄ binds at O–H and loses L as HL", "what_changes": "the ligand L", "here": "Cl"}], "method": {"slab": "The slab was cut from a glass that the learned potential PET-MAD-S 1.6 quenched from the melt, and that r²SCAN+rVV10 relaxed to zero stress. Its lower part is held, and carries three split water molecules. That potential placed the water, and annealed the slab, and r²SCAN+rVV10 then chose among several forms. This is one patch of 1.1 nm² of one glass, whose sites differ from each other and from other patches'. For this record DFT relaxed all but the 52 held atoms of the slab's 111 (Al₃₆H₁₄O₆₁), in a periodic cell of 10.36 by 10.70 Å at 90° (1.11 nm²) that is 27.5 Å high.", "dft": "Plane-wave PAW DFT in our DFT code, with a cutoff of 540 eV (around which the plane waves fade out), the Γ point alone, Gaussian smearing of 0.01 eV and a dipole correction. Each gas is one molecule in a box, at the same cutoff. Structures were converged on r²SCAN+rVV10's own forces, to 0.03 eV/Å unless a doubt says otherwise, by our optimiser, in which a learned potential only chooses the next point. Each energy is then a single point with a search for lower electronic states, magnetic ones included. The values in HSE06-D3(BJ), rev-vdW-DF2, RPBE and ωB97M-V are such single points on r²SCAN+rVV10's structures, and not those methods' own minima or saddles. RPBE has no dispersion term, so can put a state that dispersion binds, as it does a large adsorbed molecule, far too high.", "search": "Paths were searched with the potential PET-MAD (PET-MAD-S 1.6, learned from r²SCAN without spin), with D3(BJ) added. From 32 choices of reacting atoms it relaxed 206 poses with the bonds half made, tried to climb from 34 of them to saddles, and drove the bonds from 20 other starts, and found 23 paths, repeats included. The choices were of these sorts: at an OH bonded to one Al, with that group's own hydrogen; at an OH bonded to two Al, with that group's own hydrogen; at an OH bonded to two Al, with the proton of a neighbour, an OH bonded to one Al; at an OH bonded to two Al, with the proton of a neighbour, an OH bonded to two Al; at an OH bonded to one Al, with the proton of a neighbour, an OH bonded to two Al; at an OH bonded to two Al, with that group's own hydrogen, from a start that also touches an O atom bonded to three Al; at an OH bonded to two Al, with that group's own hydrogen, from a start that also touches an OH bonded to one Al; at an OH bonded to one Al, with that group's own hydrogen, from a start that also touches an OH bonded to two Al. A second learned potential made 175 further searches for saddles and relaxed 200 poses of the adsorbed gas. The path that is given began as the second potential's proposal. 9 of the lowest paths were then tried in DFT. The record gives one that runs downhill from the gas if there is one, and otherwise the lowest, preferring those without side reactions. Each saddle has a negative curvature in DFT, and was followed down on both sides. A lower path, or another reaction altogether, may exist. Any barrier between the gas and the path's start wasn't searched for in DFT.", "zero_point_terms": "They are harmonic, from the vibrations of 15 atoms at and around the reacting bonds, with all the others held. Each is for r²SCAN+rVV10's own states, and needn't suit a method whose value is between others.", "warnings": "The optimiser's points go through the program's interface for dynamics, which can warn of a trajectory's energy whenever the search jumps to an unrelated structure. A real change of electronic state at a given structure shows against its single point, and is then listed as a doubt."}, "known_errors": ["This sort of step missed our check against measurements. Against 4 measured apparent activation energies, of silanes with silica's OH and of water with Al–CH₃, with zero-point terms added, r²SCAN+rVV10 was off by 0.27 eV on average (31% of their mean size), and too low in 2. On the same structures the error was 0.26 eV (30%) in HSE06-D3(BJ), 0.28 eV (33%) in rev-vdW-DF2, 0.48 eV (56%) in RPBE. Of 5 differences over 0.3 eV between those cases, r²SCAN+rVV10 had the right sign in 3, and was off by 0.45 eV (55%) on average. One reference was measured in supercritical CO₂, and one is our slope through two measured rates. No barrier of a metal precursor, or on a nitride, was checked. As a rough test of energies, one molecule's ligand exchanges in r²SCAN+rVV10 released this share of a whole cycle's measured heat, which includes the film's condensation: 72% for Al₂O₃.", "In 97 random steps of this kind, searched with one potential, a second search with twice the tries found a path more than 0.1 eV lower, or one with no barrier, in 16, where barriers averaged 0.9 eV. Three slower ones hadn't ended, and neither search can find a mechanism that wasn't among its routes.", "On our structures, mostly of non-metals, VASP's single points repeated 133 of r²SCAN+rVV10's barriers to 0.008 eV on average (1% of their mean size), and 159 reaction energies to 0.012 eV (1%). A finer k-mesh moved such values by under 0.01 eV on average (under 1%), and by 0.17 eV at most.", "Energies are electronic ones, extrapolated to no smearing, with no zero-point, thermal or entropy terms and no spin–orbit coupling. They hold for this slab and coverage, and the slab's size wasn't varied for this case."], "doubts": ["Some of these results are doubtful; see the notes after them."], "reacting_bonds": {"site_and_mechanism": "at an OH bonded to two Al, with the proton of a neighbour, an OH bonded to one Al", "bonds_to_form": ["H104–Cl113", "Hf112–O71"], "bonds_to_break": ["O103–H104"], "pairs_that_the_search_drew_together": ["H102–O103"], "bonds_free_to_break_or_stay": ["Hf112–Cl113", "O71–H102"]}, "outcome": "Two saddles were found on the path. The path's largest rise is from the path's start to the products apart.", "values": [{"quantity": "barrier", "definition": "The energy of saddle 2 less that of the path's start. It's the path's largest rise from a minimum to a later saddle.", "eV": {"r²SCAN+rVV10": 0.89, "HSE06-D3(BJ)": 0.84, "rev-vdW-DF2": 0.81, "RPBE": 0.63, "ωB97M-V": 0.87}, "agreement": "The slab's 4 methods with dispersion span 0.08 eV, or 9% of r²SCAN+rVV10's value.", "zero_point_term_to_add_eV": {"r²SCAN+rVV10": -0.14}}, {"quantity": "saddle's energy from the gas", "definition": "The energy of saddle 2 less that of the reactants apart. It's negative where the saddle lies below the gas's level.", "eV": {"r²SCAN+rVV10": -1.69, "HSE06-D3(BJ)": -1.88, "rev-vdW-DF2": -1.32, "RPBE": 0.2, "ωB97M-V": -1.92}, "agreement": "The slab's 4 methods with dispersion agree on the sign, and span 0.60 eV, or 36% of r²SCAN+rVV10's value. RPBE, without dispersion, has the opposite sign to r²SCAN+rVV10.", "zero_point_term_to_add_eV": {"r²SCAN+rVV10": -0.09}}, {"quantity": "reverse barrier, out of an earlier well", "definition": "The energy of saddle 1 less that of intermediate 2. It's the largest such rise on the way back from the path's end. Intermediate 2 comes before the step's own change is complete, and from the path's end back to it the largest rise is only 0.02 eV in r²SCAN+rVV10.", "eV": {"r²SCAN+rVV10": 0.09, "HSE06-D3(BJ)": 0.09, "rev-vdW-DF2": 0.11, "RPBE": 0.09, "ωB97M-V": 0.13}, "agreement": "The slab's 4 methods with dispersion span 0.04 eV.", "zero_point_term_to_add_eV": {"r²SCAN+rVV10": -0.03}}, {"quantity": "largest rise", "definition": "Each method's own largest rise from one state to a later one, between the reactants and the products, among the states that it calculated. In r²SCAN+rVV10 it's from the path's start to the products apart.", "eV": {"r²SCAN+rVV10": 1.15, "HSE06-D3(BJ)": 1.1, "rev-vdW-DF2": 1.01, "RPBE": 0.63, "ωB97M-V": 1.13}, "agreement": "The slab's 4 methods with dispersion span 0.14 eV, or 12% of r²SCAN+rVV10's value.", "zero_point_term_to_add_eV": {"r²SCAN+rVV10": -0.17}}, {"quantity": "adsorption energy", "definition": "The energy of the path's start less that of the reactants apart. It's negative where the gas binds. The value includes a change of the surface's own, in which O79–H108 parted. Only places near the reacting sites were searched.", "eV": {"r²SCAN+rVV10": -2.57, "HSE06-D3(BJ)": -2.72, "rev-vdW-DF2": -2.13, "RPBE": -0.43, "ωB97M-V": -2.79}, "agreement": "The slab's 4 methods with dispersion agree on the sign, and span 0.66 eV, or 26% of r²SCAN+rVV10's value. RPBE, without dispersion, has the same sign as r²SCAN+rVV10.", "zero_point_term_to_add_eV": {"r²SCAN+rVV10": 0.05}}, {"quantity": "reaction energy", "definition": "The energy of the products apart less that of the reactants apart. It's negative where the step releases energy. The surface after was relaxed from this path's end, and may not be in its lowest form.", "eV": {"r²SCAN+rVV10": -1.43, "HSE06-D3(BJ)": -1.62, "rev-vdW-DF2": -1.12, "RPBE": 0.08, "ωB97M-V": -1.66}, "agreement": "The slab's 4 methods with dispersion agree on the sign, and span 0.54 eV, or 38% of r²SCAN+rVV10's value. RPBE, without dispersion, has the opposite sign to r²SCAN+rVV10.", "zero_point_term_to_add_eV": {"r²SCAN+rVV10": -0.12}}, {"quantity": "reaction energy before anything leaves", "definition": "The energy of the path's end less that of the reactants apart.", "eV": {"r²SCAN+rVV10": -1.71, "HSE06-D3(BJ)": -1.91, "rev-vdW-DF2": -1.34, "RPBE": 0.17, "ωB97M-V": -1.92}, "agreement": "The slab's 4 methods with dispersion agree on the sign, and span 0.58 eV, or 34% of r²SCAN+rVV10's value. RPBE, without dispersion, has the opposite sign to r²SCAN+rVV10.", "zero_point_term_to_add_eV": {"r²SCAN+rVV10": -0.08}}, {"quantity": "desorption energy of what leaves", "definition": "The energy of the products apart less that of the path's end. It includes the surface's relaxation afterwards, and no barrier to it was searched for.", "eV": {"r²SCAN+rVV10": 0.29, "HSE06-D3(BJ)": 0.29, "rev-vdW-DF2": 0.22, "RPBE": -0.1, "ωB97M-V": 0.26}, "agreement": "The slab's 4 methods with dispersion agree on the sign, and span 0.07 eV, or 24% of r²SCAN+rVV10's value. RPBE, without dispersion, has the opposite sign to r²SCAN+rVV10.", "zero_point_term_to_add_eV": {"r²SCAN+rVV10": -0.04}}], "rate_constants": {"about": "log₁₀ of rates in s⁻¹ over one saddle at one site, by harmonic transition-state theory. Each takes its method's energies, and r²SCAN+rVV10's quantum vibrations of the atoms that the zero-point terms cover, with those under 50 cm⁻¹ raised to that. The spread is that of the methods with dispersion. It isn't the whole error, since tunnelling, other paths, anharmonic motion and the other atoms' entropy are left out. None is given where a barrier is too low for the theory, or from a molecule that the method binds by under 3kT. They haven't been checked against measurements, and aren't rates of growth or etching.", "tables": [{"of": "From the path's start over saddle 2. The molecule can desorb instead, so this doesn't rank gases by how readily they react. The products lie above this saddle, so the whole step can be far slower.", "rates": [{"celsius": 100, "log10_per_second": {"r²SCAN+rVV10": 3.8, "HSE06-D3(BJ)": 4.4, "rev-vdW-DF2": 4.9, "RPBE": 7.2, "ωB97M-V": 4.0}, "spread_in_decades": 1.1}, {"celsius": 200, "log10_per_second": {"r²SCAN+rVV10": 6.1, "HSE06-D3(BJ)": 6.6, "rev-vdW-DF2": 6.9, "RPBE": 8.8, "ωB97M-V": 6.3}, "spread_in_decades": 0.8}, {"celsius": 300, "log10_per_second": {"r²SCAN+rVV10": 7.6, "HSE06-D3(BJ)": 8.0, "rev-vdW-DF2": 8.3, "RPBE": 9.8, "ωB97M-V": 7.7}, "spread_in_decades": 0.7}, {"celsius": 400, "log10_per_second": {"r²SCAN+rVV10": 8.7, "HSE06-D3(BJ)": 9.0, "rev-vdW-DF2": 9.3, "RPBE": 10.6, "ωB97M-V": 8.8}, "spread_in_decades": 0.6}]}, {"of": "Backwards from intermediate 2 over saddle 1.", "rates": [{"celsius": 100, "log10_per_second": {"r²SCAN+rVV10": 11.2, "HSE06-D3(BJ)": 11.2, "rev-vdW-DF2": 10.9, "RPBE": null, "ωB97M-V": 10.7}, "spread_in_decades": 0.5}, {"celsius": 200, "log10_per_second": {"r²SCAN+rVV10": 11.4, "HSE06-D3(BJ)": 11.4, "rev-vdW-DF2": 11.2, "RPBE": null, "ωB97M-V": 11.0}, "spread_in_decades": 0.4}, {"celsius": 300, "log10_per_second": {"r²SCAN+rVV10": 11.6, "HSE06-D3(BJ)": 11.6, "rev-vdW-DF2": 11.4, "RPBE": null, "ωB97M-V": 11.2}, "spread_in_decades": 0.4}, {"celsius": 400, "log10_per_second": {"r²SCAN+rVV10": 11.7, "HSE06-D3(BJ)": 11.7, "rev-vdW-DF2": 11.5, "RPBE": null, "ωB97M-V": 11.4}, "spread_in_decades": 0.3}]}]}, "notes": ["Where two minima follow each other on the path, the saddle between them wasn't located. They can differ in conformation or in bonding.", "A separate search over sites and conformers found no product of this equation alone that lies more than 0.05 eV below this path's."], "states": {"about": "All of these are r²SCAN+rVV10's, unless a key names another method. An atom's number is its place in the cell, and a bonded neighbour is any atom within about 1.3 times the sum of the covalent radii, which at a saddle can be a mere contact. Energies count from the surface before the step, with any arriving gas far away. An imaginary wavenumber is from DFT's curvature along a direction that the optimiser's model gave, so its size is a lower limit. Stiff vibrations are the harmonic ones above 1300 cm⁻¹, of the atoms around the reacting bonds alone. A slab's gap and edges are those of the whole thin slab at its k-points, surface states and underside included, so they aren't the material's own. Where a molecule has no bound empty level, its LUMO is a state of its box. The dipole is the whole cell's, and is positive where its positive end is on top.", "in_order": [{"state": "the surface before the step", "is": "a minimum", "lengths_Å": {"O103–H104": 0.96, "H102–O103": 1.89, "O71–H102": 0.98}, "stiff_vibrations_per_cm": [1419, 2186, 3463, 3879], "bonded_neighbours_Å": {"O71": "H102 0.98, Al89 1.85, Al88 1.87", "H102": "O71 0.98", "O103": "H104 0.96, Al84 1.74", "H104": "O103 0.96"}, "bader_charges_e": {"O71": -1.51, "H102": 0.64, "O103": -1.43, "H104": 0.58}, "gap_eV": {"r²SCAN+rVV10": 4.59, "HSE06-D3(BJ)": 5.68}, "band_edges_from_the_vacuum_eV": {"r²SCAN+rVV10": {"highest_filled": -6.72, "lowest_empty": -2.14}, "HSE06-D3(BJ)": {"highest_filled": -7.6, "lowest_empty": -1.92}}, "dipole_e_Å": -0.24}, {"state": "the arriving gas", "is": "a molecule of HfCl₄", "lengths_Å": {"Hf112–Cl113": 2.3}, "bonded_neighbours_Å": {"Hf112": "Cl114 2.30, Cl113 2.30, Cl115 2.30, Cl116 2.30", "Cl113": "Hf112 2.30"}, "bader_charges_e": {"Hf112": 2.39, "Cl113": -0.6}, "homo_lumo_gap_eV": {"r²SCAN+rVV10": 5.88, "HSE06-D3(BJ)": 6.82}}, {"state": "the path's start", "is": "a minimum", "energy_eV": -2.57, "lengths_Å": {"H104–Cl113": 2.5, "Hf112–O71": 2.36, "O103–H104": 0.96, "H102–O103": 1.75, "Hf112–Cl113": 2.45, "O71–H102": 1.0}, "stiff_vibrations_per_cm": [3086, 3201, 3823], "bonded_neighbours_Å": {"O71": "H102 1.00, Al88 1.87, Al89 1.92, Hf112 2.36", "H102": "O71 1.00", "O103": "H104 0.96, Al84 1.72", "H104": "O103 0.96", "Hf112": "O106 2.21, O71 2.36, O90 2.36, Cl116 2.37, Cl115 2.45, Cl113 2.45, Cl114 2.59", "Cl113": "Hf112 2.45"}, "bader_charges_e": {"O71": -1.51, "H102": 0.66, "O103": -1.46, "H104": 0.62, "Hf112": 2.58, "Cl113": -0.68, "sum over the atoms from the gas": -0.18}, "gap_eV": {"r²SCAN+rVV10": 4.07, "HSE06-D3(BJ)": 4.88}, "dipole_e_Å": -1.14, "other_bonds_since_the_reactants": "O69–H108, Al89–Cl114, O90–Hf112 and O106–Hf112 formed, and O79–H108 parted"}, {"state": "intermediate 1", "is": "a minimum", "energy_eV": -2.2, "lengths_Å": {"H104–Cl113": 1.82, "Hf112–O71": 2.07, "O103–H104": 1.05, "H102–O103": 0.97, "Hf112–Cl113": 2.71, "O71–H102": 2.61}, "other_bonds_since_the_reactants": "O69–H108, Al80–Cl115, Al89–Cl114, O90–Hf112 and O106–Hf112 formed, and O79–H108 parted"}, {"state": "saddle 1", "is": "a saddle", "energy_eV": -2.11, "lengths_Å": {"H104–Cl113": 1.59, "Hf112–O71": 2.03, "O103–H104": 1.16, "H102–O103": 0.97, "Hf112–Cl113": 3.66, "O71–H102": 2.68}, "angles_deg": {"O103–H104–Cl113": 177, "Hf112–Cl113–H104": 91, "Cl113–Hf112–O71": 62, "H102–O71–Hf112": 119}, "imaginary_wavenumber_per_cm": 19, "stiff_vibrations_per_cm": [1474, 3151, 3759], "bonded_neighbours_Å": {"O71": "Al88 1.82, Al89 1.88, Hf112 2.03", "H102": "O103 0.97", "O103": "H102 0.97, H104 1.16, Al84 1.77", "H104": "O103 1.16, Cl113 1.59", "Hf112": "O71 2.03, O106 2.16, O90 2.25, Cl116 2.35, Cl115 2.42, Cl114 2.66", "Cl113": "H104 1.59"}, "bader_charges_e": {"O71": -1.55, "H102": 0.64, "O103": -1.36, "H104": 0.57, "Hf112": 2.6, "Cl113": -0.67}, "gap_eV": {"r²SCAN+rVV10": 4.04, "HSE06-D3(BJ)": 4.95}, "dipole_e_Å": -1.09, "other_bonds_since_the_reactants": "O69–H108, Al89–Cl114, O90–Hf112 and O106–Hf112 formed, and O79–H108 parted"}, {"state": "intermediate 2", "is": "a minimum", "energy_eV": -2.2, "lengths_Å": {"H104–Cl113": 1.71, "Hf112–O71": 2.08, "O103–H104": 1.1, "H102–O103": 0.98, "Hf112–Cl113": 5.28, "O71–H102": 1.99}, "stiff_vibrations_per_cm": [1311, 1495, 1789, 3009, 3435], "bonded_neighbours_Å": {"O71": "Al88 1.84, Al89 1.92, Hf112 2.08", "H102": "O103 0.98", "O103": "H102 0.98, H104 1.10, Al84 1.79", "H104": "O103 1.10", "Hf112": "O71 2.08, O106 2.12, O90 2.24, Cl116 2.34, Cl115 2.41, Cl114 2.64", "Cl113": "none"}, "bader_charges_e": {"O71": -1.56, "H102": 0.65, "O103": -1.38, "H104": 0.59, "Hf112": 2.6, "Cl113": -0.73}, "gap_eV": {"r²SCAN+rVV10": 3.99, "HSE06-D3(BJ)": 4.84}, "dipole_e_Å": -1.1, "other_bonds_since_the_reactants": "O69–H108, Al89–Cl114, O90–Hf112 and O106–Hf112 formed, and O79–H108 parted"}, {"state": "saddle 2", "is": "a saddle", "energy_eV": -1.69, "lengths_Å": {"H104–Cl113": 1.29, "Hf112–O71": 2.02, "O103–H104": 3.23, "H102–O103": 0.96, "Hf112–Cl113": 4.21, "O71–H102": 2.33}, "angles_deg": {"O103–H104–Cl113": 83, "Hf112–Cl113–H104": 57, "Cl113–Hf112–O71": 71, "H102–O71–Hf112": 119}, "imaginary_wavenumber_per_cm": 127, "stiff_vibrations_per_cm": [1309, 2878, 3046, 3859], "bonded_neighbours_Å": {"O71": "Al88 1.83, Al89 1.91, Hf112 2.02", "H102": "O103 0.96", "O103": "H102 0.96, Al84 1.69", "H104": "Cl113 1.29", "Hf112": "O71 2.02, O106 2.14, O90 2.21, Cl116 2.37, Cl115 2.42, Cl114 2.64", "Cl113": "H104 1.29"}, "bader_charges_e": {"O71": -1.54, "H102": 0.6, "O103": -1.46, "H104": 0.32, "Hf112": 2.6, "Cl113": -0.32}, "gap_eV": {"r²SCAN+rVV10": 4.32, "HSE06-D3(BJ)": 5.3}, "dipole_e_Å": -0.89, "other_bonds_since_the_reactants": "O69–H108, Al89–Cl114, O90–Hf112 and O106–Hf112 formed, and O79–H108 parted"}, {"state": "the path's end", "is": "a minimum", "energy_eV": -1.71, "lengths_Å": {"H104–Cl113": 1.3, "Hf112–O71": 2.02, "O103–H104": 3.95, "H102–O103": 0.96, "Hf112–Cl113": 4.06, "O71–H102": 2.41}, "stiff_vibrations_per_cm": [1307, 2696, 3051, 3891], "bonded_neighbours_Å": {"O71": "Al88 1.83, Al89 1.90, Hf112 2.02", "H102": "O103 0.96", "O103": "H102 0.96, Al84 1.68", "H104": "Cl113 1.30", "Hf112": "O71 2.02, O106 2.14, O90 2.19, Cl116 2.40, Cl115 2.42, Cl114 2.62", "Cl113": "H104 1.30"}, "bader_charges_e": {"O71": -1.54, "H102": 0.61, "O103": -1.46, "H104": 0.34, "Hf112": 2.6, "Cl113": -0.36}, "gap_eV": {"r²SCAN+rVV10": 4.32, "HSE06-D3(BJ)": 5.38}, "dipole_e_Å": -0.94, "other_bonds_since_the_reactants": "O69–H108, Al89–Cl114, O90–Hf112 and O106–Hf112 formed, and O79–H108 parted"}, {"state": "the surface after the step", "is": "a minimum", "lengths_Å": {"Hf112–O71": 2.03, "H102–O103": 0.96, "O71–H102": 2.33}, "stiff_vibrations_per_cm": [1312, 3027, 3862], "bonded_neighbours_Å": {"O71": "Al88 1.83, Al89 1.90, Hf112 2.03", "H102": "O103 0.96", "O103": "H102 0.96, Al84 1.69", "Hf112": "O71 2.03, O106 2.14, O90 2.21, Cl116 2.36, Cl115 2.42, Cl114 2.63"}, "bader_charges_e": {"O71": -1.54, "H102": 0.61, "O103": -1.46, "Hf112": 2.6}, "gap_eV": {"r²SCAN+rVV10": 4.38, "HSE06-D3(BJ)": 5.22}, "band_edges_from_the_vacuum_eV": {"r²SCAN+rVV10": {"highest_filled": -7.65, "lowest_empty": -3.27}, "HSE06-D3(BJ)": {"highest_filled": -8.29, "lowest_empty": -3.07}}, "dipole_e_Å": -0.95, "other_bonds_since_the_reactants": "O69–H108, Al89–Cl114, O90–Hf112 and O106–Hf112 formed, and O79–H108 parted"}, {"state": "the leaving gas", "is": "a molecule of HCl", "lengths_Å": {"H104–Cl113": 1.28}, "stiff_vibrations_per_cm": [2969], "bonded_neighbours_Å": {"H104": "Cl113 1.28", "Cl113": "H104 1.28"}, "bader_charges_e": {"H104": 0.29, "Cl113": -0.29}, "homo_lumo_gap_eV": {"r²SCAN+rVV10": 7.77, "HSE06-D3(BJ)": 8.29}}]}, "structures": {"about": "Positions in Å of the reacting groups and the atoms that hold them, with the vacuum along +z. The slab is periodic in its plane, so two bonded atoms may be printed a cell apart. The minima and saddles are r²SCAN+rVV10's.", "the path's start": "O71 9.00 6.72 15.95; Al84 8.14 -0.12 15.72; Al88 9.96 6.99 14.36; Al89 7.55 5.64 15.31; O90 8.74 4.24 15.53; H102 8.73 7.59 16.37; O103 8.38 9.26 16.78; H104 8.81 9.23 17.63; O106 10.03 2.96 17.19; Hf112 9.65 5.11 17.53; Cl113 9.96 7.26 18.66; Cl114 7.08 5.41 17.61; Cl115 12.07 5.27 17.19; Cl116 9.48 4.20 19.72", "saddle 1": "O71 9.04 6.64 15.97; Al84 8.07 -0.06 15.65; Al88 9.95 6.99 14.44; Al89 7.56 5.68 15.32; O90 8.70 4.19 15.47; H102 7.65 8.69 17.00; O103 8.19 9.49 16.98; H104 9.21 9.17 17.43; O106 9.98 3.04 17.21; Hf112 9.73 5.19 17.21; Cl113 10.59 8.65 18.02; Cl114 7.10 5.36 17.60; Cl115 12.13 5.47 17.20; Cl116 9.72 5.24 19.55", "saddle 2": "O71 9.05 6.64 16.00; Al84 8.09 -0.10 15.75; Al88 9.94 7.00 14.44; Al89 7.56 5.68 15.30; O90 8.70 4.19 15.45; H102 8.34 8.63 17.00; O103 8.31 9.58 17.06; H104 10.22 8.13 19.23; O106 9.96 3.02 17.20; Hf112 9.71 5.14 17.17; Cl113 11.14 8.81 18.65; Cl114 7.11 5.26 17.59; Cl115 12.11 5.48 17.24; Cl116 9.69 5.53 19.52", "the path's end": "O71 9.05 6.63 16.00; Al84 8.09 -0.10 15.74; Al88 9.93 6.99 14.43; Al89 7.55 5.68 15.31; O90 8.70 4.18 15.45; H102 8.39 8.67 17.10; O103 8.37 9.63 17.07; H104 10.64 7.39 19.41; O106 9.97 3.00 17.17; Hf112 9.70 5.12 17.16; Cl113 11.01 8.53 18.94; Cl114 7.13 5.27 17.60; Cl115 12.09 5.50 17.25; Cl116 9.72 5.32 19.55"}, "notes_on_the_results": {"doubts": ["By the path's start, O79–H108 parted too. The equation doesn't show that, and the energies include it.", "At saddle 2 none of the step's own bonds is clearly forming or breaking: each is either well beyond a bond's length or little changed by the unstable mode, in which H104 moves most. So it's either a very loose saddle or that of another motion on the way, such as a group's turning. Values that rest on it are this path's, and a better path may lie lower."]}, "run_times": ["search for the step's paths with the learned potential PET-MAD and D3(BJ) (116 atoms): 3,252 s on 16 vCPUs (Intel Xeon).", "first guesses at the step's saddles with the learned potential PET-MAD and D3(BJ) (116 atoms): 557 s on 16 vCPUs (AMD EPYC).", "searches for saddles and their ends with a learned potential, and not DFT, 3 runs (116 atoms): 42 to 246 s each on one shared H100.", "turning groups about their bonds, with no energies: 2 s on 4 vCPUs (AMD EPYC).", "relaxations with a learned potential, and not DFT, 2 runs (114 to 116 atoms): 39 to 48 s each on one shared H100.", "checks of the proposed structures with the learned potential PET-MAD and D3(BJ), 2 runs (116 atoms): 61 to 825 s each on 8 vCPUs (Intel Xeon).", "r²SCAN+rVV10 relaxation in our DFT code, with the learned potential PET-MAD choosing the steps, 10 runs (111 to 116 atoms): 50 to 165 s each on 16 vCPUs (AMD EPYC, Intel Xeon).", "r²SCAN+rVV10 single point in our DFT code, with a search for lower electronic states, 16 runs (111 to 116 atoms): 62 to 109 s each on 16 vCPUs (AMD EPYC, Intel Xeon).", "r²SCAN+rVV10 relaxation of a molecule in our DFT code, with the learned potential PET-MAD choosing the steps, 2 runs (2 to 5 atoms): 17 to 29 s each on 8 vCPUs (AMD EPYC).", "r²SCAN+rVV10 single point of a molecule in our DFT code, with a search for lower electronic states, 2 runs (2 to 5 atoms): 23 to 31 s each on 8 vCPUs (AMD EPYC).", "r²SCAN+rVV10 search for saddles and their ends in our DFT code, with the learned potential PET-MAD choosing the steps, 3 runs (116 atoms): 242 to 5,162 s each on 16 vCPUs (AMD EPYC, Intel Xeon).", "search for the lowest product with the learned potential PET-MAD and D3(BJ) (116 atoms): 623 s on 16 vCPUs (AMD EPYC).", "relaxations with the learned potential PET-MAD and D3(BJ) (114 atoms): 229 s on 16 vCPUs (Intel Xeon).", "rev-vdW-DF2 single point of a molecule in our DFT code, with a search for lower electronic states, 2 runs (2 to 5 atoms): 11 to 22 s each on 8 vCPUs (AMD EPYC).", "RPBE single point of a molecule in our DFT code, with a search for lower electronic states, 2 runs (2 to 5 atoms): 6 to 8 s each on 8 vCPUs (AMD EPYC).", "HSE06-D3(BJ) single point of a molecule in our DFT code, with a search for lower electronic states, 2 runs (2 to 5 atoms): 18 to 24 s each on 8 vCPUs (AMD EPYC).", "ωB97M-V single point of a molecule in our DFT code, with a search for lower electronic states, 2 runs (2 to 5 atoms): 36 to 49 s each on 8 vCPUs (AMD EPYC).", "rev-vdW-DF2 single point in our DFT code, with a search for lower electronic states, 2 runs (111 to 116 atoms): 44 to 53 s each on 16 vCPUs (AMD EPYC, Intel Xeon).", "RPBE single point in our DFT code, with a search for lower electronic states, 2 runs (111 to 116 atoms): 27 to 40 s each on 16 vCPUs (AMD EPYC).", "HSE06-D3(BJ) single point in our DFT code, with a search for lower electronic states, 2 runs (111 to 116 atoms): 16 to 17 s each on one H200.", "ωB97M-V single point in our DFT code, with a search for lower electronic states, 2 runs (111 to 116 atoms): 23 s each on one H200.", "rev-vdW-DF2 single points on 5 structures in our DFT code, with a search for lower electronic states (116 atoms): 242 s on 16 vCPUs (AMD EPYC).", "RPBE single points on 5 structures in our DFT code, with a search for lower electronic states (116 atoms): 154 s on 16 vCPUs (AMD EPYC).", "HSE06-D3(BJ) single points on 5 structures in our DFT code, with a search for lower electronic states (116 atoms): 55 s on one H200.", "ωB97M-V single points on 5 structures in our DFT code, with a search for lower electronic states (116 atoms): 150 s on one H200.", "r²SCAN+rVV10 force constants by finite differences in our DFT code, 7 runs (111 to 116 atoms): 320 to 1,313 s each on 16 vCPUs (AMD EPYC, Intel Xeon).", "r²SCAN+rVV10 force constants by finite differences in our DFT code, 2 runs (2 to 5 atoms): 31 to 82 s each on 8 vCPUs (AMD EPYC)."]}